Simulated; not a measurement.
{"formula": "Mg2FeRuP2", "space_group": "Ibam", "property": "altermagnetism and spin splitting", "method": {"name": "r²SCAN", "program": "our DFT code", "known_error": "Its classing of a given order agreed with a second analysis for all 137 antiferromagnets in our tests, so it is as sure as the calculated order and structure."}, "notes": ["The remaining notes are on the crystal's structure and ground state.", "r²SCAN puts the magnetic metals Cr, Fe and Co too low in energy beside many of their compounds, so one that has been made can seem unstable, most of all where that element is among its competing phases.", "r²SCAN can give a metal moments that are too large, or that the real one lacks, and can choose the wrong order."], "caution": "The crystal's structure or ground state is in some doubt; see the notes after the results.", "structure": {"cell": {"a": 5.494, "b": 11.655, "c": 5.573}, "sites": [["Mg", "8j", 0.2462, 0.1671, 0], ["Fe", "4a", 0, 0, 0.25], ["Ru", "4b", 0.5, 0, 0.25], ["P", "8j", 0.237, 0.8912, 0]], "relaxed_in": "r²SCAN", "starting_structure": "a calculated one from the Alexandria database"}, "values": {"is_altermagnet": false, "largest_spin_moment_within_a_sphere_μB": 1.53}, "ground_state": {"method": "r²SCAN", "program": "our DFT code", "energy_above_hull_meV_per_atom": 119, "magnetic_order": "antiferromagnetic"}, "repeats": [{"of": "an analysis of altermagnetism", "report": ["VASP calculated it again in r²SCAN, from its magnetic order and with no atom moved. The largest moment in an atom's sphere is 1.55 μB, where it was 1.53.", "Spin symmetry: it isn't an altermagnet, since a translation takes one spin's atoms to the other's, which makes the two spins' bands the same at every k-point. None of the orders that the ground state searched is one.", "VASP made no search of its own for magnetic orders."], "run_times": {"this_calculation": ["VASP, r²SCAN single point, 2 runs (24 atoms, spin-polarised): 5.6 min (24 k-points, light settings) and 25 min (144 k-points) on 16 vCPUs (AMD EPYC)."]}}], "notes_on_the_results": {"notes": ["In the calculated order, spins are opposed in all of the Fe–Fe pairs at 2.79 Å. The real crystal's pattern can be another.", "It isn't an altermagnet, since a translation takes one spin's atoms to the other's, which makes the two spins' bands the same at every k-point. None of the orders that were searched is one.", "The remaining notes are on the crystal's structure and ground state.", "Against the structure on which the magnetic orders were first compared, the lowest one's relaxation strains the crystal by up to 1.1%."]}}